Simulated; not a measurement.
{"formula": "Nb2NiOsSn2", "space_group": "I-42d", "property": "Mössbauer parameters", "of": {"nucleus": "119Sn"}, "method": {"name": "r²SCAN", "program": "dft", "known_error": "In our tests its isomer shifts missed 27 measured ones by 0.12 mm/s on average, and its splittings were typically a quarter off, and too large for tin(II)."}, "notes": ["The parameters are for atoms at rest. Velocities are for the γ ray of 23.87 keV. The splitting has the sign of eQVzz, for the excited level's tabulated quadrupole moment Q of −132 mb (Stone, IAEA, INDC(NDS)-0833, 2021).", "The isomer shift is against CaSnO₃ or SnO₂, from the density at the nucleus by a straight line that is fitted to the measured shifts of 27 sites. How well it ranks similar crystals hasn't been tested.", "Spin–orbit coupling is left out, which can move the gradients at and beside Os and Sn. In our tests it moved some heavy elements' by next to nothing, and Bi's in Bi₂Se₃ by over half.", "Where the asymmetry is near 1, the signs and Vzz's axis say little.", "The remaining notes are on the crystal's structure and ground state.", "In an intermetallic compound, boride, carbide or silicide of a transition metal, the gap in r²SCAN can be too wide as well as too narrow."], "values": {"sites": {"Sn": {"isomer_shift_mm_per_s": 1.43, "quadrupole_splitting_mm_per_s": -0.18, "Vzz_1e21_V_per_m2": 1.95, "asymmetry": 0.86, "Vzz_axis": "at 34° to its shortest bond (to Ni)"}}}, "structure": {"cell": {"a": 6.11, "c": 12.181}, "sites": [["Nb", "8d", 0.2537, 0.25, 0.125], ["Ni", "4a", 0, 0, 0], ["Os", "4b", 0, 0, 0.5], ["Sn", "8d", 0.7656, 0.25, 0.125]], "relaxed_in": "r²SCAN", "starting_structure": "a calculated one from the Open Quantum Materials Database"}, "ground_state": {"method": "r²SCAN", "program": "dft", "energy_above_hull_meV_per_atom": 0, "magnetic_order": "none"}, "notes_on_the_results": {"notes": ["By Löwdin's projections, Sn's valence shell holds 1.32 s and 3.05 p electrons, of which the p orbital along the axis of Vzz holds 1.03 electrons, and the two across it 1.01 each on average. These counts move charge from anions to cations, so they compare only between sites with like neighbours, and to about 0.03 electron. In our tests an imbalance of under 0.2 electron followed the gradient poorly. In a few test crystals an s electron was worth about +3.6 mm/s of shift, and a p electron −0.4."]}, "run_times": {"this_property": ["r²SCAN single point with electric field gradients (12 atoms, 200 k-points): 28 s on 4 vCPUs (Intel Xeon).", "r²SCAN single point (12 atoms, 200 k-points): 36 s on 4 vCPUs (Intel Xeon).", "Together these used 4.3 vCPU-minutes."]}}